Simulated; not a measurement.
{"formula": "SrMg2In2", "space_group": "I4/mmm", "property": "Bader charges", "method": {"name": "r²SCAN, with Bader's analysis of the density", "program": "our DFT code", "known_error": "In our tests on over 100 crystals, our DFT code's and VASP's mean charges of an element differed by 0.01 e in the median, and by about 0.3 e at most, in perchlorates, where our DFT code's match a calculation with all the electrons."}, "notes": ["A Bader charge is not an oxidation state: in a salt it's usually smaller, and in an alloy it also counts how the atoms share the space.", "Our own script averages the atoms' charges, and gives any maximum of the density on a bond between two like atoms of a non-metal or metalloid to those atoms.", "Electrons between the atoms, as in an electride, count as an atom's unless the density has a maximum there."], "structure": {"cell": {"a": 4.699, "c": 12.736}, "sites": [["Sr", "2a", 0, 0, 0], ["Mg", "4d", 0, 0.5, 0.25], ["In", "4e", 0, 0, 0.3888]], "relaxed_in": "r²SCAN", "starting_structure": "a calculated one from the Materials Project"}, "values": {"mean_charges_e": {"Sr": 1.38, "Mg": 1.32, "In": -2.01}, "mean_basin_volumes_Å3": {"Sr": 22.4, "Mg": 9.9, "In": 49.2}}, "ground_state": {"method": "r²SCAN", "program": "our DFT code", "energy_above_hull_meV_per_atom": 0, "magnetic_order": "none"}, "run_times": {"this_property": ["Our DFT code, r²SCAN single point with Bader charges (5 atoms, 800 k-points): 14 s on 4 vCPUs (AMD EPYC)."]}}